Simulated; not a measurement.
{"formula": "La2Y4Ge3O2", "space_group": "I4/mmm", "property": "magnetic ground state among collinear orders", "method": {"name": "r²SCAN", "program": "dft", "known_error": "On metals with no moment on V to Ni or in an f shell in our tests, it told rightly whether a magnet has a net moment or is an antiferromagnet in 4 of 7, gave moments to 7 of 18 that have no magnetic order, and made weak magnets' moments several times too large. Its competing phases and elements may have used any of our builds. Put on one zero, their energies agreed within 0.13 meV per atom in nine of ten, but about one magnetic run in fifty ended in another state."}, "notes": ["The moments are spins alone, and a site's is that within a sphere whose radius is about 0.4 of its atom's shortest bond.", "The polarisation is averaged over about 0.1 eV.", "r²SCAN can give a metal moments that are too large, or that the real one lacks, and can choose the wrong order."], "caution": "Some of these results are doubtful; see the notes after them.", "structure": {"cell": {"a": 4.583, "c": 24.435}, "sites": [["La", "4e", 0, 0, 0.3016], ["Y", "8g", 0, 0.5, 0.0792], ["Ge", "2a", 0, 0, 0], ["Ge", "4e", 0, 0, 0.1675], ["O", "4e", 0, 0, 0.4103]], "relaxed_in": "r²SCAN", "starting_structure": "a calculated one from the Alexandria database"}, "values": {"magnetic_order": "ferromagnetic", "kind_of_order_is_decided_in_this_method": false, "net_moment_μB_per_formula_unit": 1.28, "magnetisation_T": 0.058, "site_moments_μB": {"La": 0.11}, "spin_polarisation_at_fermi_level_percent": 36, "list_of_orders": [{"order": "parallel spins", "energy_meV_per_magnetic_atom": 0}, {"order": "no moments", "energy_meV_per_magnetic_atom": 53}]}, "ground_state": {"method": "r²SCAN", "program": "dft", "energy_above_hull_meV_per_atom": 34}, "notes_on_the_results": {"notes": ["A rougher run with slight opposed spins ended close enough in energy to parallel spins that those may not be the lowest, so the kind of order isn't decided.", "By their coarse meshes of k-points, the list's energies can be several meV off.", "This is the lowest state found from six collinear starts. The list's distances and energies, per La, are from rougher runs with fewer k-points, on the structure relaxed from parallel spins. With the two compared states relaxed and with the full k-points, the best other state lies 40 meV per La higher. Most of the moment lies outside the spheres of the atoms that count as magnetic, so these energies aren't couplings between those atoms' spins. One rougher run, whose opposed spins are slight within the atomic spheres, ended 6.8 meV per La above parallel spins, and isn't counted among the other states. So parallel spins may lead by less or not at all."]}}